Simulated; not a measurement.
{"material": "amorphous SiO₂/largely crystalline HfO₂ with an oxide layer of 50% In and 50% U", "family": "dipole layers between amorphous silica and largely crystalline hafnia", "design": {"dopant": "U", "codopant": "In", "share": 50}, "added_cations_1e14_per_cm2": {"In": 3.63, "U": 3.63}, "method": "Learned potentials made this structure. NEP89 quenched the two films, and PET-MAD relaxed them, and then, with every mass set to 25 u, melted the middle of the stack at 5000 K, held it at 3200 K for 4.5 ps, cooled it to 1400 K in 9 ps and then to 100 K, and relaxed it. r²SCAN at 500 eV (PAW, Γ point, dipole correction) then relaxed it for up to 12 steps, towards 0.12 eV/Å. Atoms tagged 0 stayed where the potentials put them, and those tagged 2 moved as one body. The undoped stacks' and crystalline oxides' values were calculated beforehand in the DFT code, with the same PAW files. A threshold shift is the vacuum step of a blank, which is the same stack with a layer of HfO₂, less this stack's.", "check_against_measurements": "This method missed its check: for six elements, differences between mean shifts were 0.32 V off, where 0.25 was allowed and predicting no change gives 0.44. That supports a large change's direction, and not its size. The other quantities are unchecked. No measured shift was compared for In. No measured shift was compared for U.", "limits": "There is no silicon channel, gate metal or fixed charge, and the layer was put at the interface by hand. The potentials have no explicit long-range electrostatics. PET-MAD's energies favour large dipoles more than r²SCAN's do, so it probably exaggerates differences between layers. The slab's free faces can set its gap. The melt's height is fixed by an assumed volume for each oxide, which the added thickness mostly repeats.", "note": "This is one small glass. Its step scatters from glass to glass by 0.6 to 1.2 V, depending on the layer, so only the mean of many is a prediction. A state's shares are as the DFT code divides it among the atoms, and another division would give other shares.", "zero_of_the_shifts": "The blank only adds HfO₂ to HfO₂, which should shift nothing, yet its vacuum step lies 0.26 ± 0.05 V from that of the stack with no layer, for an unknown cause. So the zero of these shifts is unsure by about that much, and those from the blank were mostly more negative than the measured ones. This layer's mean shift is negative from the blank and positive from the stack with no layer, so the calculation doesn't show which way it moves a threshold.", "threshold_shift_of_all_cells_V": {"mean": -0.14, "standard_error": 0.062, "cells": 125, "mean_from_the_stack_with_no_layer": 0.115}, "r2SCAN": {"vacuum_step_hafnia_less_silica_eV": -2.014, "slab_gap_eV": 1.679, "highest_filled_state_shares": {"O": 0.79, "Si": 0.01, "Hf": 0.0, "U": 0.19, "In": 0.01}, "lowest_empty_state_shares": {"O": 0.09, "Si": 0.0, "Hf": 0.0, "U": 0.9, "In": 0.0}, "threshold_shift_V": 0.087, "largest_force_left_eV_per_angstrom": 0.196, "dopants": {"In": {"effective_coordination_number": 4.87, "oxygen_bond_angstrom": 2.128, "share_of_its_oxygens_on_Si": 0.35, "share_of_its_oxygens_on_Hf": 0.5}, "U": {"effective_coordination_number": 4.87, "oxygen_bond_angstrom": 2.035, "share_of_its_oxygens_on_Si": 0.13, "share_of_its_oxygens_on_Hf": 0.65}}, "Si_O_Si_bridges": 42, "oxygens_on_one_Si": 12, "O_O_bonds": 0}, "structure_from_the_learned_potentials": {"cell_angstrom": [10.5, 10.5, 30.0], "elements": "O O O O Si O O Si Si Si O O Si O O O O Si Si O O O O O Si Si O Si O O O O O Si Si Si O Si Si Si Si O O O O O O Si O O O O O O O O O O Si Si Si O O Si O O Si O O O Si O O O O O Hf O O Hf O O O O Hf O O O O O O O Hf O Hf O Hf O O Hf O O Hf Hf Hf Hf O Hf Hf O O Hf O O Hf O O O O O O Hf Hf O Hf O O O O O Hf Hf Hf O O Hf O Hf O O Hf O O O O O U O O O U In In In O O O In O O U O O O O O O U O O", "tags": "10110100000110001001000101100101011111111000110110010101111011101001000121111222212212211111221112221112111221121212212121112112121222221221122211111111111111111111111111", "positions_angstrom": [[2.245, 7.01, 10.383], [8.428, 9.501, 7.468], [1.22, 2.376, 9.668], [3.574, 6.184, 12.374], [6.46, 1.243, 5.992], [5.877, 1.53, 12.024], [7.334, 5.438, 5.708], [0.918, 10.482, 6.506], [5.293, 10.36, 8.236], [8.407, 6.592, 6.167], [3.147, 2.494, 6.075], [6.978, 4.069, 14.725], [7.336, 7.892, 11.277], [2.041, 4.934, 6.045], [6.105, 4.55, 7.958], [6.341, 0.931, 7.584], [5.047, 0.075, 9.815], [0.314, 2.493, 8.318], [7.405, 8.448, 8.164], [1.74, 10.338, 10.081], [0.814, 1.424, 7.228], [8.409, 8.034, 5.336], [5.873, 8.886, 7.775], [4.694, 5.22, 10.152], [0.693, 5.272, 6.912], [3.134, 9.428, 13.866], [2.027, 0.098, 14.302], [3.574, 0.929, 6.12], [9.287, 2.164, 8.712], [5.259, 2.727, 9.689], [3.861, 0.274, 7.596], [3.138, 1.765, 11.462], [2.281, 0.068, 5.608], [0.51, 9.619, 9.292], [2.323, 7.156, 11.998], [9.92, 6.206, 11.963], [5.59, 4.6, 12.597], [0.846, 6.715, 9.616], [8.83, 1.294, 9.984], [5.476, 4.322, 14.206], [1.748, 1.31, 10.812], [7.872, 6.982, 7.659], [10.147, 10.115, 5.557], [5.003, 0.852, 5.322], [6.844, 9.255, 12.021], [0.08, 8.127, 9.681], [0.218, 3.897, 7.577], [5.793, 1.4, 10.431], [9.014, 2.001, 11.433], [9.927, 5.966, 6.142], [1.153, 6.205, 8.14], [6.084, 6.905, 11.491], [7.592, 0.254, 5.331], [9.766, 2.536, 13.977], [3.555, 4.084, 8.085], [7.282, 1.024, 9.916], [1.867, 2.934, 14.946], [6.758, 1.413, 14.728], [9.807, 1.491, 12.765], [6.264, 4.364, 6.326], [4.98, 5.74, 11.65], [9.714, 10.451, 9.805], [10.375, 5.719, 10.458], [4.898, 4.13, 8.999], [9.053, 0.176, 13.364], [6.743, 2.852, 5.877], [3.355, 4.049, 6.46], [9.378, 4.989, 12.82], [0.94, 9.397, 7.71], [4.732, 4.597, 5.771], [8.635, 9.6, 5.859], [7.518, 8.353, 9.75], [4.571, 9.53, 22.863], [3.911, 9.549, 18.977], [9.035, 9.634, 19.151], [8.946, 4.254, 21.06], [10.309, 2.485, 20.582], [7.34, 0.783, 24.623], [2.042, 9.528, 22.657], [0.8, 2.53, 24.245], [7.34, 7.786, 24.634], [3.777, 7.772, 20.966], [7.34, 4.279, 24.629], [4.896, 4.284, 24.671], [7.709, 4.272, 19.404], [4.896, 7.778, 24.674], [4.575, 2.532, 22.858], [9.249, 7.693, 20.935], [3.822, 0.71, 21.028], [1.621, 7.959, 17.362], [1.405, 6.309, 19.536], [9.012, 2.605, 19.013], [6.045, 2.531, 24.252], [9.818, 9.529, 22.866], [8.896, 4.231, 14.565], [2.257, 4.183, 17.33], [5.126, 2.531, 20.574], [4.898, 0.782, 24.674], [7.291, 6.039, 22.674], [6.043, 9.53, 24.255], [6.234, 4.275, 20.802], [6.574, 9.373, 18.919], [7.862, 7.79, 19.288], [0.795, 6.031, 24.248], [2.528, 4.336, 19.37], [2.51, 0.688, 19.405], [4.756, 5.543, 15.02], [3.457, 7.78, 23.143], [6.039, 6.031, 24.255], [8.832, 7.711, 17.439], [3.085, 8.571, 15.223], [8.704, 7.782, 23.156], [1.111, 2.461, 18.855], [7.29, 9.532, 22.67], [5.202, 6.051, 20.55], [4.574, 6.032, 22.855], [10.152, 4.284, 24.676], [9.987, 3.889, 16.386], [2.093, 7.784, 24.621], [0.844, 6.787, 12.595], [9.82, 6.034, 22.862], [10.331, 5.864, 20.653], [5.186, 9.476, 20.541], [8.925, 0.91, 21.035], [3.46, 4.282, 23.14], [6.258, 0.766, 20.606], [2.724, 8.626, 12.527], [2.046, 2.533, 22.657], [6.309, 7.77, 20.78], [2.093, 4.277, 24.614], [2.733, 7.795, 19.077], [3.462, 0.781, 23.14], [8.708, 4.282, 23.154], [10.153, 0.782, 24.674], [9.822, 2.534, 22.862], [0.798, 9.528, 24.247], [9.258, 5.709, 19.003], [8.71, 0.782, 23.152], [2.093, 0.778, 24.611], [3.892, 5.978, 18.993], [1.636, 9.641, 16.148], [2.044, 6.037, 22.661], [10.151, 7.779, 24.678], [7.295, 2.536, 22.668], [7.19, 9.245, 14.788], [1.022, 0.928, 20.796], [6.642, 0.128, 13.452], [0.055, 0.749, 16.218], [6.468, 2.634, 18.917], [2.313, 0.71, 17.32], [10.315, 6.783, 16.552], [2.962, 4.778, 15.424], [8.926, 10.124, 15.456], [10.369, 9.658, 20.768], [1.52, 9.271, 19.668], [0.795, 1.256, 12.154], [0.977, 4.162, 20.727], [3.165, 1.788, 13.507], [8.732, 7.326, 11.863], [6.717, 6.032, 19.024], [0.943, 2.504, 16.723], [4.391, 3.122, 14.448], [7.983, 0.642, 17.116], [3.778, 4.339, 21.027], [4.406, 10.385, 13.624], [8.966, 6.143, 15.304], [3.65, 2.534, 19.234], [7.705, 0.763, 18.99], [1.211, 5.976, 15.499], [10.455, 8.712, 15.504]]}, "structure_after_r2SCAN": {"cell_angstrom": [10.5, 10.5, 30.0], "elements": "O O O O Si O O Si Si Si O O Si O O O O Si Si O O O O O Si Si O Si O O O O O Si Si Si O Si Si Si Si O O O O O O Si O O O O O O O O O O Si Si Si O O Si O O Si O O O Si O O O O O Hf O O Hf O O O O Hf O O O O O O O Hf O Hf O Hf O O Hf O O Hf Hf Hf Hf O Hf Hf O O Hf O O Hf O O O O O O Hf Hf O Hf O O O O O Hf Hf Hf O O Hf O Hf O O Hf O O O O O U O O O U In In In O O O In O O U O O O O O O U O O", "tags": "10110100000110001001000101100101011111111000110110010101111011101001000121111222212212211111221112221112111221121212212121112112121222221221122211111111111111111111111111", "positions_angstrom": [[2.42, 6.942, 10.356], [8.428, 9.501, 7.468], [1.241, 2.391, 9.66], [3.72, 6.138, 12.418], [6.46, 1.243, 5.992], [5.866, 1.528, 12.06], [7.334, 5.438, 5.708], [0.918, 10.482, 6.506], [5.293, 10.36, 8.236], [8.407, 6.592, 6.167], [3.147, 2.494, 6.075], [7.298, 4.042, 14.7], [7.485, 7.836, 11.253], [2.041, 4.934, 6.045], [6.105, 4.55, 7.958], [6.341, 0.931, 7.584], [5.102, 0.068, 9.824], [0.314, 2.493, 8.318], [7.405, 8.448, 8.164], [1.838, 10.358, 10.022], [0.814, 1.424, 7.228], [8.409, 8.034, 5.336], [5.873, 8.886, 7.775], [4.76, 5.193, 10.191], [0.693, 5.272, 6.912], [3.488, 9.333, 13.79], [2.542, 0.123, 14.258], [3.574, 0.929, 6.12], [9.287, 2.164, 8.712], [5.297, 2.723, 9.669], [3.861, 0.274, 7.596], [3.292, 1.788, 11.315], [2.281, 0.068, 5.608], [0.586, 9.615, 9.298], [2.517, 7.15, 11.961], [10.128, 6.217, 12.002], [5.826, 4.611, 12.594], [0.981, 6.696, 9.637], [8.889, 1.273, 10.0], [5.793, 4.308, 14.199], [1.869, 1.325, 10.748], [7.872, 6.982, 7.659], [10.147, 10.115, 5.557], [5.003, 0.852, 5.322], [7.165, 9.217, 12.048], [0.248, 8.123, 9.773], [0.218, 3.897, 7.577], [5.816, 1.409, 10.444], [9.128, 1.896, 11.495], [9.927, 5.966, 6.142], [1.153, 6.205, 8.14], [6.179, 6.928, 11.488], [7.592, 0.254, 5.331], [10.023, 2.539, 13.954], [3.555, 4.084, 8.085], [7.33, 1.044, 10.0], [2.152, 2.934, 15.054], [7.03, 1.387, 14.691], [10.054, 1.463, 12.771], [6.264, 4.364, 6.326], [5.124, 5.72, 11.665], [9.776, 10.435, 9.798], [10.563, 5.679, 10.517], [4.898, 4.13, 8.999], [9.401, 0.133, 13.448], [6.743, 2.852, 5.877], [3.355, 4.049, 6.46], [9.69, 5.061, 12.994], [0.94, 9.397, 7.71], [4.732, 4.597, 5.771], [8.635, 9.6, 5.859], [7.594, 8.349, 9.745], [4.967, 9.49, 22.954], [4.308, 9.515, 19.066], [9.42, 9.622, 19.265], [9.342, 4.229, 21.142], [10.7, 2.463, 20.662], [7.736, 0.744, 24.714], [2.438, 9.488, 22.748], [1.196, 2.49, 24.336], [7.736, 7.746, 24.725], [4.177, 7.735, 21.051], [7.735, 4.239, 24.72], [5.292, 4.244, 24.762], [8.075, 4.236, 19.493], [5.292, 7.738, 24.765], [4.971, 2.492, 22.949], [9.646, 7.654, 21.016], [4.211, 0.667, 21.113], [2.03, 8.015, 17.415], [1.768, 6.29, 19.561], [9.356, 2.559, 19.134], [6.441, 2.491, 24.342], [10.214, 9.49, 22.957], [9.229, 4.191, 14.667], [2.702, 4.174, 17.389], [5.492, 2.503, 20.666], [5.294, 0.743, 24.765], [7.687, 5.999, 22.764], [6.439, 9.49, 24.346], [6.628, 4.236, 20.906], [6.961, 9.346, 19.034], [8.247, 7.759, 19.38], [1.19, 5.991, 24.338], [2.933, 4.33, 19.431], [2.917, 0.624, 19.466], [5.109, 5.51, 15.066], [3.853, 7.74, 23.233], [6.435, 5.991, 24.346], [9.244, 7.754, 17.559], [3.354, 8.449, 15.122], [9.1, 7.742, 23.247], [1.437, 2.443, 18.87], [7.685, 9.492, 22.76], [5.597, 6.023, 20.661], [4.97, 5.993, 22.946], [10.548, 4.244, 24.767], [10.321, 3.748, 16.476], [2.489, 7.744, 24.712], [1.028, 6.885, 12.581], [10.216, 5.994, 22.952], [10.721, 5.825, 20.724], [5.571, 9.433, 20.654], [9.329, 0.876, 21.124], [3.856, 4.242, 23.23], [6.647, 0.735, 20.715], [2.99, 8.624, 12.43], [2.442, 2.493, 22.748], [6.714, 7.742, 20.897], [2.489, 4.238, 24.705], [3.126, 7.765, 19.135], [3.858, 0.741, 23.231], [9.104, 4.243, 23.245], [10.549, 0.742, 24.765], [10.218, 2.494, 22.953], [1.194, 9.488, 24.338], [9.634, 5.676, 19.08], [9.106, 0.742, 23.242], [2.489, 0.739, 24.702], [4.284, 5.951, 19.096], [2.021, 9.635, 16.089], [2.44, 5.997, 22.752], [10.547, 7.739, 24.769], [7.691, 2.496, 22.759], [7.539, 9.266, 14.866], [1.421, 0.908, 20.823], [7.028, 0.093, 13.437], [0.465, 0.689, 16.183], [6.822, 2.591, 19.021], [2.687, 0.638, 17.375], [10.717, 6.776, 16.708], [3.29, 4.779, 15.432], [9.28, 10.081, 15.549], [10.769, 9.623, 20.873], [1.931, 9.2, 19.813], [1.002, 1.229, 12.125], [1.38, 4.129, 20.775], [3.859, 1.652, 13.258], [8.854, 7.219, 11.83], [7.093, 6.01, 19.138], [1.373, 2.464, 16.782], [4.665, 3.121, 14.42], [8.375, 0.633, 17.232], [4.171, 4.304, 21.108], [4.863, 10.131, 13.57], [9.324, 6.06, 15.588], [4.002, 2.489, 19.332], [8.083, 0.731, 19.11], [1.536, 5.955, 15.575], [10.82, 8.637, 15.571]]}, "run_times": ["melt and quench of 2 cells with the learned potential PET-MAD, 64 runs (170 atoms): 2,720 to 5,560 s each on 4 vCPUs (AMD EPYC, Intel Xeon).", "r²SCAN relaxation, 128 runs (170 atoms): 458 to 3,159 s each on 16 vCPUs (AMD EPYC, Intel Xeon).", "HSE06 single point, 4 runs (170 atoms): 828 to 1,350 s each on 16 vCPUs (AMD EPYC, Intel Xeon)."]}